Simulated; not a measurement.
{"title": "HF breaking the Si–Si back bond of (*Ge)(*Si)SiF₂, on Si(100)-(2×1), with one F on each dimer atom (after 1 F₂)", "sort": "cleavage of a back bond", "process": "chemical etching, by neutral molecules or atoms in a vacuum, with no ions, light or solvent", "equation": "(*Ge)(*Si)SiF₂ + HF(g) → (*Ge)SiF₃ + *SiH", "notation": "A star marks an atom that is bound to the rest of the solid, a dot a dangling bond, and (g) one molecule or atom in the gas.", "surface": "Si(100)-(2×1), with one F on each dimer atom. Ge took the place of one of the Si atoms that bind the reacting atom to the solid. The surface had already been through (*Ge)(*Si)(*SiF)SiF + F₂(g) → (*Ge)(*Si)SiF₂ + *SiF₂. Each earlier step gave the lowest such product that a search found, whatever its barrier.", "molecules": ["HF, hydrogen fluoride"], "series": [{"series": "A molecule breaks one of a surface atom's bonds (the proton's relay: none; the surface: Si(100)-(2×1), with one F on each dimer atom; the site: 1; the bond: to *Si (a back bond); the atom's end groups: F₂; the atom's bonds to the solid: 2; the earlier steps: 1 × F₂; the atom's replaced neighbours: 1 Ge)", "what_changes": "the etchant", "here": "HF"}, {"series": "A molecule breaks one of a surface atom's bonds (the etchant: HF; the proton's relay: none; the surface: Si(100)-(2×1), with one F on each dimer atom; the site: 1; the atom's end groups: F₂; the atom's bonds to the solid: 2; the earlier steps: 1 × F₂; the atom's replaced neighbours: 1 Ge; the kind of bond: one to the solid)", "what_changes": "the bond", "here": "to *Si (a back bond)"}, {"series": "A molecule breaks one of a surface atom's bonds (the etchant: HF; the proton's relay: none; the surface: Si(100)-(2×1), with one F on each dimer atom; the site: 1; the atom's end groups: F₂; the atom's bonds to the solid: 2; the earlier steps: 1 × F₂; the kind of bond: one to the solid)", "what_changes": "the atom's replaced neighbours, and where an atom has unlike bonds the one that breaks", "here": "1 Ge, bond to *Si (a back bond)"}, {"series": "A molecule breaks one of a surface atom's bonds (the etchant: HF; the proton's relay: none; the surface: Si(100)-(2×1), with one F on each dimer atom; the site: 1; the atom's end groups at first: F; the atom's replaced neighbours: 1 Ge; the kind of bond: one to the solid; the earlier steps' gas: F₂)", "what_changes": "the number of earlier steps on that atom, and where an atom has unlike bonds the one that breaks", "here": "1, (*Ge)(*Si)SiF₂, bond to *Si (a back bond)"}, {"series": "A molecule breaks one of a surface atom's bonds (the etchant: HX; the proton's relay: none; the surface: Si(100)-(2×1), with one X on each dimer atom; the site: 1; the bond: to *Si (a back bond); the atom's end groups: X₂; the atom's bonds to the solid: 2; the earlier steps: 1 × X₂; the atom's replaced neighbours: 1 Ge)", "what_changes": "the halogen X", "here": "F"}], "method": {"slab": "The slab was cut from the bulk crystal, with 7 atomic layers and an H-capped back. The lowest 2 layers and their H are held. For this record DFT relaxed all but the 32 held atoms of the slab's 82 (GeSi₅₅H₁₆F₁₀), in a periodic cell of 10.87 by 10.87 Å at 90° (1.18 nm²) that is 25 Å high. The cell's sides and the held atoms' places were set beforehand, with our DFT code, another plane-wave PAW code.", "dft": "Plane-wave PAW DFT in VASP 6.6.1, with a cutoff of 500 eV, a 2×2 mesh of k-points shifted from Γ by 0.5 and 0.5 of a step, Gaussian smearing of 0.01 eV and a dipole correction. Each gas is one molecule in a box, at the same cutoff. The PAW datasets are VASP's F_GW_new, Ge_GW, H_GW and Si, whose projectors are applied in real space on slabs. Structures were converged on r²SCAN+rVV10's own forces, to 0.03 eV/Å unless a doubt says otherwise, by our optimiser, in which a learned potential only chooses the next point. Each energy is then a single point from a fresh start, with its total moment held at a whole number. Where a closed shell on a slab had orbitals that polarise easily, or a narrow gap, a start with opposed moments was tried too, and a triplet if that won, if the gap was narrow or, in r²SCAN+rVV10, if one atom had filled and empty levels close together. A molecule with a small gap was tried at other total moments. Other methods began from r²SCAN+rVV10's moments, and on a slab kept an open shell's total. The lowest state is given, and that search can miss a lower one. The values in HSE06-D3(BJ), rev-vdW-DF2 and RPBE are such single points on r²SCAN+rVV10's structures, and not those methods' own minima or saddles. RPBE has no dispersion term, so can put a state that dispersion binds, as it does a large adsorbed molecule, far too high. Short launches in RPBE start each run, seed its spins, and print the charges of r²SCAN+rVV10's orbitals, which they then hold still. Their energies and forces, of which VASP can warn, aren't used. HSE06's exact exchange is on VASP's coarser grid (PRECFOCK = Fast), which by an estimate puts about 1% of such cases off by 0.02 to 0.05 eV, or over 10% of a small value.", "search": "Paths were searched with the potential PET-MAD (PET-MAD-S 1.6, learned from r²SCAN without spin), with D3(BJ) added. From 1 choice of reacting atoms it relaxed 102 poses with the bonds half made, tried to climb from 8 of them to saddles, and drove the bonds from 10 other starts, and found 17 paths, repeats included. 2 of the lowest paths were then tried in DFT. The record gives one that runs downhill from the gas if there is one, and otherwise the lowest, preferring those without side reactions. Each saddle has a negative curvature in DFT, and was followed down on both sides. A lower path, or another reaction altogether, may exist. Any barrier between the gas and the path's start wasn't searched for in DFT. Beside those counts, a second search from 27 new starts, with another learned potential, offered DFT one further path. The path that is given came from it. The lowest product was also sought by a second search, from new starts.", "clusters": "A value “on a cluster” is the slab's in HSE06-D3(BJ), plus the named method's less HSE06-D3(BJ)'s on H13F3GeSi5, which is cut from each structure around the reacting atoms, with H on its 12 cut bonds. A gas is its own cluster. Those runs are PySCF's, all-electron and scalar-relativistic (X2C), with density fitting and no counterpoise correction. The functionals are in x2c-TZVPPall with added diffuse functions, and the VV10 and rVV10 terms are evaluated on densities that were converged without them. CCSD(T) is on restricted Hartree–Fock orbitals in x2c-TZVPPall, with a frozen core, and without the empty natural orbitals that MP2 and HSE06 hardly fill. MP2 adds those orbitals and the step to x2c-QZVPPall with diffuse functions, without extrapolating. Whatever the cluster leaves out, such as most of a molecule's binding by dispersion, stays the hybrid's. As a test of the cut, the change from r²SCAN+rVV10 to HSE06-D3(BJ) in the barrier differs by 0.00 eV between cluster and slab, or 0% of that value. In six steps of deposition, ωB97M-V's values on a cluster lay a mean 0.07 eV (6%) from its values on the whole slab in our DFT code, mostly binding more, and 0.19 eV (25%) for one adsorption.", "zero_point_terms": "They are harmonic, from the vibrations of 10 atoms at and around the reacting bonds, with all the others held. DFT's are from central differences of 0.03 Å, which soften the turning of an X–H, so that a free H₂'s or HF's reads up to about 200i cm⁻¹. "}, "known_errors": ["Where 17 saddles from the same search were set against experiments, mostly for small molecules on silicon and metals, r²SCAN+rVV10's energy from the gas was off by 0.38 eV on average (70% of their mean size), and too low in 16. Against seven measured activation energies of eliminations from silanes, halodisilanes and germanes in the gas, r²SCAN+rVV10 with zero-point terms was off by 0.18 eV on average (8%), and missed our mark on the changes between like reactions (0.28 eV off, or about 100% of their mean size). On those molecules ωB97M-V (7%) and CCSD(T) (5%) met our marks. The highest step of one atom's removal didn't predict the measured activation energies of eight whole etches of Si and SiO₂, and missed our mark. Three of those, all by halogens or their atoms, had a stage for which no path to a stable product was found, and the other five were off by 0.8 eV on average (about 80%). These checks, and any counts of repeated searches, are from calculations in our DFT code, another code. The quickest 26 of 28 steps that were searched afresh in both codes had the same sort of outcome, though in one a search found only a part of the path. Their r²SCAN+rVV10 barriers and other energies differed by a mean 0.018 eV (under 2%), and by at most 0.05 eV but for two reaction energies (0.13 and 0.28 eV), whose searches probably found different products. The other 2 weren't compared.", "In a random 44 steps with a whole barrier, a harder search from another seed moved that by a mean 0.04 eV (3%), and lowered no highest saddle by over 0.05 eV, but in two it found only a barrier 0.3 or 0.5 eV (5 or 48%) higher. Of eight with a partial or stray path, it lowered one by 1.05 eV (75% of those barriers' mean). Of 11 with no barrier, it gave a saddle in one. ", "Energies are electronic ones, extrapolated to no smearing, with no zero-point, thermal or entropy terms and no spin–orbit coupling. They hold for this slab and coverage, and the slab's size wasn't varied for this case.", "A surface that earlier steps prepared may not be in its lowest form. "], "reacting_bonds": {"mechanism_searched": "The reacting Si atom gains F, and the Si atom from which it parts gains H.", "site_and_mechanism": "directly", "bonds_to_form": ["Si49–F83", "Si41–H84"], "bonds_to_break": ["F83–H84", "Si49–Si41"]}, "outcome": "One saddle was found on the path.", "values": [{"quantity": "barrier", "definition": "The energy of the saddle less that of the path's start.", "eV": {"r²SCAN+rVV10": 1.38, "CCSD(T) on a cluster": 1.74, "HSE06-D3(BJ)": 1.53, "rev-vdW-DF2": 1.34, "RPBE": 1.34, "ωB97M-V on a cluster": 1.62}, "agreement": "The slab's 3 methods with dispersion span 0.19 eV, or 14% of r²SCAN+rVV10's value.", "zero_point_term_to_add_eV": {"r²SCAN+rVV10": -0.12}}, {"quantity": "saddle's energy from the gas", "definition": "The energy of the saddle less that of the reactants apart. It's negative where the saddle lies below the gas's level.", "eV": {"r²SCAN+rVV10": 1.0, "CCSD(T) on a cluster": 1.48, "HSE06-D3(BJ)": 1.27, "rev-vdW-DF2": 1.04, "RPBE": 1.43, "ωB97M-V on a cluster": 1.32}, "agreement": "The slab's 3 methods with dispersion agree on the sign, and span 0.27 eV, or 27% of r²SCAN+rVV10's value. RPBE, without dispersion, has the same sign as r²SCAN+rVV10.", "zero_point_term_to_add_eV": {"r²SCAN+rVV10": -0.05}}, {"quantity": "reverse barrier", "definition": "The energy of the saddle less that of the path's end.", "eV": {"r²SCAN+rVV10": 2.3, "CCSD(T) on a cluster": 2.73, "HSE06-D3(BJ)": 2.33, "rev-vdW-DF2": 2.16, "RPBE": 2.21, "ωB97M-V on a cluster": 2.62}, "agreement": "The slab's 3 methods with dispersion span 0.17 eV, or 7% of r²SCAN+rVV10's value.", "zero_point_term_to_add_eV": {"r²SCAN+rVV10": -0.09}}, {"quantity": "largest rise", "definition": "Each method's own largest rise from one state to a later one, between the reactants and the products, among the states that it calculated. In r²SCAN+rVV10 it's from the path's start to the saddle.", "eV": {"r²SCAN+rVV10": 1.38, "CCSD(T) on a cluster": 1.74, "HSE06-D3(BJ)": 1.53, "rev-vdW-DF2": 1.34, "RPBE": 1.43, "ωB97M-V on a cluster": 1.62}, "agreement": "The slab's 3 methods with dispersion span 0.19 eV, or 14% of r²SCAN+rVV10's value.", "zero_point_term_to_add_eV": {"r²SCAN+rVV10": -0.12}}, {"quantity": "adsorption energy", "definition": "The energy of the path's start less that of the reactants apart. It's negative where the gas binds, before it reacts. Only places near the reacting sites were searched.", "eV": {"r²SCAN+rVV10": -0.38, "CCSD(T) on a cluster": -0.26, "HSE06-D3(BJ)": -0.26, "rev-vdW-DF2": -0.29, "RPBE": 0.09, "ωB97M-V on a cluster": -0.3}, "agreement": "The slab's 3 methods with dispersion agree on the sign, and span 0.12 eV, or 32% of r²SCAN+rVV10's value. RPBE, without dispersion, has the opposite sign to r²SCAN+rVV10.", "zero_point_term_to_add_eV": {"r²SCAN+rVV10": 0.07}}, {"quantity": "reaction energy", "definition": "The energy of the path's end less that of the reactants apart. It's negative where the step releases energy. The product is the minimum in which this path ends, and may not be the lowest.", "eV": {"r²SCAN+rVV10": -1.3, "CCSD(T) on a cluster": -1.25, "HSE06-D3(BJ)": -1.06, "rev-vdW-DF2": -1.12, "RPBE": -0.77, "ωB97M-V on a cluster": -1.3}, "agreement": "The slab's 3 methods with dispersion agree on the sign, and span 0.24 eV, or 18% of r²SCAN+rVV10's value. RPBE, without dispersion, has the same sign as r²SCAN+rVV10.", "zero_point_term_to_add_eV": {"r²SCAN+rVV10": 0.04}}], "rate_constants": {"about": "log₁₀ of rates in s⁻¹ over one saddle at one site, by harmonic transition-state theory. Each takes its method's energies, and r²SCAN+rVV10's quantum vibrations of the atoms that the zero-point terms cover, with those under 50 cm⁻¹ raised to that. The spread is that of the methods with dispersion. It isn't the whole error, since tunnelling, other paths, anharmonic motion and the other atoms' entropy are left out. None is given where a barrier is too low for the theory, or from a molecule that the method binds by under 3kT. They haven't been checked against measurements, and aren't rates of growth or etching.", "tables": [{"of": "From the gas over the saddle. It's for a free site and an ideal gas at 1 Torr, and holds while adsorbed molecules mostly desorb again. None is given where they would mostly fill the site.", "rates": [{"celsius": 25, "log10_per_second": {"r²SCAN+rVV10": -12.9, "CCSD(T) on a cluster": -21.1, "HSE06-D3(BJ)": -17.5, "rev-vdW-DF2": -13.7, "RPBE": -20.2, "ωB97M-V on a cluster": -18.4}, "spread_in_decades": 8.2}, {"celsius": 250, "log10_per_second": {"r²SCAN+rVV10": -6.2, "CCSD(T) on a cluster": -10.8, "HSE06-D3(BJ)": -8.8, "rev-vdW-DF2": -6.6, "RPBE": -10.4, "ωB97M-V on a cluster": -9.3}, "spread_in_decades": 4.6}, {"celsius": 600, "log10_per_second": {"r²SCAN+rVV10": -2.5, "CCSD(T) on a cluster": -5.3, "HSE06-D3(BJ)": -4.0, "rev-vdW-DF2": -2.8, "RPBE": -5.0, "ωB97M-V on a cluster": -4.4}, "spread_in_decades": 2.8}]}, {"of": "From the path's start over the saddle. The molecule can desorb instead, so this doesn't rank gases by how readily they react.", "rates": [{"celsius": 25, "log10_per_second": {"r²SCAN+rVV10": -8.8, "CCSD(T) on a cluster": -14.9, "HSE06-D3(BJ)": -11.3, "rev-vdW-DF2": -8.2, "RPBE": null, "ωB97M-V on a cluster": -13.0}, "spread_in_decades": 6.7}, {"celsius": 250, "log10_per_second": {"r²SCAN+rVV10": 0.3, "CCSD(T) on a cluster": -3.2, "HSE06-D3(BJ)": -1.2, "rev-vdW-DF2": 0.6, "RPBE": null, "ωB97M-V on a cluster": -2.1}, "spread_in_decades": 3.8}, {"celsius": 600, "log10_per_second": {"r²SCAN+rVV10": 5.1, "CCSD(T) on a cluster": null, "HSE06-D3(BJ)": null, "rev-vdW-DF2": 5.3, "RPBE": null, "ωB97M-V on a cluster": 3.7}}]}, {"of": "Backwards from the path's end over the saddle.", "rates": [{"celsius": 25, "log10_per_second": {"r²SCAN+rVV10": -24.8, "CCSD(T) on a cluster": -32.0, "HSE06-D3(BJ)": -25.3, "rev-vdW-DF2": -22.4, "RPBE": -23.2, "ωB97M-V on a cluster": -30.2}, "spread_in_decades": 9.6}, {"celsius": 250, "log10_per_second": {"r²SCAN+rVV10": -8.6, "CCSD(T) on a cluster": -12.7, "HSE06-D3(BJ)": -8.8, "rev-vdW-DF2": -7.2, "RPBE": -7.6, "ωB97M-V on a cluster": -11.6}, "spread_in_decades": 5.5}, {"celsius": 600, "log10_per_second": {"r²SCAN+rVV10": 0.1, "CCSD(T) on a cluster": -2.3, "HSE06-D3(BJ)": 0.0, "rev-vdW-DF2": 0.9, "RPBE": 0.7, "ωB97M-V on a cluster": -1.7}, "spread_in_decades": 3.2}]}]}, "notes": ["A separate search over sites and conformers found no product of this equation alone that lies more than 0.05 eV below this path's."], "states": {"about": "All of these are r²SCAN+rVV10's, unless a key names another method. An atom's number is its place in the cell, and a bonded neighbour is any atom within about 1.3 times the sum of the covalent radii, which at a saddle can be a mere contact. Energies count from the surface before the step, with any arriving gas far away. An imaginary wavenumber is from DFT's curvature along a direction that the optimiser's model gave, so its size is roughly a lower limit. Stiff vibrations are the harmonic ones above 1300 cm⁻¹, of the atoms around the reacting bonds alone. A slab's gap and edges are those of the whole thin slab at its k-points, surface states and underside included, so they aren't the material's own. Those points omit Γ, so they can overstate even the slab's gap, and serve only to compare states. Where a molecule has no bound empty level, its LUMO is a state of its box. The dipole is the whole cell's, and is positive where its positive end is on top. Bader's charges are left out where their basins were doubtful, and on a slab with covalent bonds between like atoms, where their signs can mislead. Hirshfeld's are on another scale, and are usually several times smaller. ", "in_order": [{"state": "the surface before the step", "is": "a minimum", "lengths_Å": {"Si49–Si41": 2.34}, "bonded_neighbours_Å": {"Si41": "Si49 2.34, Si37 2.35, Si50 2.35, Si34 2.37", "Si49": "F81 1.58, F73 1.60, Si41 2.34, Ge48 2.38"}, "hirshfeld_charges_e": {"Si41": -0.02, "Si49": 0.35}, "gap_eV": {"r²SCAN+rVV10": 1.45, "HSE06-D3(BJ)": 1.91}, "band_edges_from_the_vacuum_eV": {"r²SCAN+rVV10": {"highest_filled": -6.73, "lowest_empty": -5.28}, "HSE06-D3(BJ)": {"highest_filled": -7.09, "lowest_empty": -5.18}}, "dipole_e_Å": -1.02}, {"state": "the arriving gas", "is": "a molecule of HF", "lengths_Å": {"F83–H84": 0.92}, "stiff_vibrations_per_cm": [4055], "bonded_neighbours_Å": {"F83": "H84 0.92", "H84": "F83 0.92"}, "hirshfeld_charges_e": {"F83": -0.22, "H84": 0.22}, "homo_lumo_gap_eV": {"r²SCAN+rVV10": 9.72, "HSE06-D3(BJ)": 10.73}}, {"state": "the path's start", "is": "a minimum", "energy_eV": -0.38, "lengths_Å": {"Si49–F83": 3.0, "Si41–H84": 3.36, "F83–H84": 0.93, "Si49–Si41": 2.35}, "stiff_vibrations_per_cm": [3796], "bonded_neighbours_Å": {"Si41": "Si49 2.35, Si50 2.35, Si37 2.36, Si34 2.37", "Si49": "F81 1.58, F73 1.60, Si41 2.35, Ge48 2.38", "F83": "H84 0.93", "H84": "F83 0.93"}, "hirshfeld_charges_e": {"Si41": -0.01, "Si49": 0.34, "F83": -0.17, "H84": 0.17}, "gap_eV": {"r²SCAN+rVV10": 1.45, "HSE06-D3(BJ)": 1.91}, "dipole_e_Å": -0.89}, {"state": "the saddle", "is": "a saddle", "energy_eV": 1.0, "lengths_Å": {"Si49–F83": 1.81, "Si41–H84": 1.87, "F83–H84": 1.11, "Si49–Si41": 2.76}, "angles_deg": {"H84–F83–Si49": 84, "Si41–Si49–F83": 75, "F83–H84–Si41": 153, "Si49–Si41–H84": 47}, "imaginary_wavenumber_per_cm": 689, "stiff_vibrations_per_cm": [1532], "bonded_neighbours_Å": {"Si41": "H84 1.87, Si37 2.35, Si34 2.37, Si50 2.38, Si49 2.76", "Si49": "F81 1.59, F73 1.60, F83 1.81, Ge48 2.41, Si41 2.76", "F83": "H84 1.11, Si49 1.81", "H84": "F83 1.11, Si41 1.87"}, "hirshfeld_charges_e": {"Si41": -0.03, "Si49": 0.39, "F83": -0.06, "H84": 0.07}, "gap_eV": {"r²SCAN+rVV10": 1.24, "HSE06-D3(BJ)": 1.67}, "dipole_e_Å": -1.0}, {"state": "the path's end", "is": "a minimum", "energy_eV": -1.3, "lengths_Å": {"Si49–F83": 1.57, "Si41–H84": 1.49, "F83–H84": 2.97, "Si49–Si41": 3.77}, "stiff_vibrations_per_cm": [2183], "bonded_neighbours_Å": {"Si41": "H84 1.49, Si37 2.33, Si50 2.33, Si34 2.36", "Si49": "F83 1.57, F81 1.58, F73 1.59, Ge48 2.38", "F83": "Si49 1.57", "H84": "Si41 1.49"}, "hirshfeld_charges_e": {"Si41": 0.05, "Si49": 0.48, "F83": -0.16, "H84": -0.08}, "gap_eV": {"r²SCAN+rVV10": 1.57, "HSE06-D3(BJ)": 2.03}, "dipole_e_Å": -1.02}]}, "structures": {"about": "Positions in Å of the reacting groups and the atoms that hold them, with the vacuum along +z. The minima and saddles are r²SCAN+rVV10's. The slab is periodic in its plane, so two bonded atoms may be printed a cell apart.", "the path's start": "Si34 2.73 8.18 12.45; Si37 5.39 5.41 12.30; Si41 4.14 6.79 13.75; Ge48 1.39 4.01 13.75; Si49 2.55 5.65 15.04; Si50 5.99 7.66 14.92; F73 1.32 6.64 15.30; F81 3.03 5.23 16.49; F83 3.07 8.34 16.28; H84 3.90 8.39 16.70", "the saddle": "Si34 2.72 8.15 12.48; Si37 5.41 5.41 12.32; Si41 4.10 6.72 13.77; Ge48 1.38 4.02 13.76; Si49 2.37 5.41 15.47; Si50 5.98 7.69 14.86; F73 1.39 6.67 15.54; F81 1.95 4.46 16.68; F83 3.62 6.13 16.56; H84 4.06 6.51 15.62", "the path's end": "Si34 2.71 8.13 12.45; Si37 5.48 5.43 12.22; Si41 4.20 6.75 13.65; Ge48 1.28 4.00 13.82; Si49 1.46 5.31 15.79; Si50 5.93 7.64 14.93; F73 1.84 6.84 15.61; F81 -0.06 5.35 16.25; F83 2.32 4.74 16.97; H84 3.55 5.66 14.43"}, "run_times": ["search for the lowest product with the learned potential PET-MAD and D3(BJ), 2 runs (82 to 84 atoms): 196 to 231 s each on 16 vCPUs (AMD EPYC, Intel Xeon).", "relaxations with the learned potential PET-MAD and D3(BJ) (82 atoms): 195 s on 8 vCPUs (AMD EPYC).", "search for the step's paths with the learned potential PET-MAD and D3(BJ) (84 atoms): 1,778 s on 16 vCPUs (AMD EPYC).", "starts for a second search with the learned potential PET-MAD and D3(BJ) (84 atoms): 269 s on 8 vCPUs (AMD EPYC).", "searches for saddles and their ends with a learned potential, and not DFT (84 atoms): 61 s on one shared H100.", "single points on a second search's paths with the learned potential PET-MAD and D3(BJ) (84 atoms): 34 s on 4 vCPUs (AMD EPYC).", "first guesses at the step's saddles with the learned potential PET-MAD and D3(BJ) (84 atoms): 200 s on 16 vCPUs (Intel Xeon).", "relaxations with a learned potential, and not DFT (84 atoms): 81 s on one shared H100.", "checks of the proposed structures with the learned potential PET-MAD and D3(BJ) (84 atoms): 18 s on 8 vCPUs (AMD EPYC).", "single points of a molecule or a capped cluster in HSE06-D3(BJ), ωB97M-V, r²SCAN+rVV10, in a triple-zeta basis, in PySCF, 5 runs (2 to 22 atoms): 10 to 282 s each on 8 vCPUs (AMD EPYC, Intel Xeon).", "CCSD(T) of a molecule or a capped cluster in a triple-zeta basis, with MP2 in a quadruple-zeta one, in PySCF, 4 runs (20 to 22 atoms): 879 to 1,915 s each on 16 vCPUs (AMD EPYC, Intel Xeon).", "CCSD(T) of a molecule or a capped cluster in a triple-zeta basis, with MP2 in a quadruple-zeta one, in PySCF (2 atoms): 10 s on 8 vCPUs (AMD EPYC)."]}